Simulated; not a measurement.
{"formula": "Ba2BiTaO6", "space_group": "C2/m", "property": "Seebeck coefficient against doping and temperature", "of": {"carriers": "holes"}, "method": {"name": "Boltzmann equation at a constant relaxation time, on HSE06's bands with spin–orbit coupling, as our own script fitted them to its levels and r²SCAN's", "program": "The DFT code and BoltzTraP2 26.3.1"}, "notes": ["BoltzTraP2 interpolated the bands from 379 k-points that symmetry leaves distinct, and misses further points near the edges by about 1 meV.", "Each mass is that of one parabolic band with as many holes and the same conductivity or Seebeck coefficient.", "The values without an axis are for grains of all orientations side by side. In so low a symmetry the axes are the conductivity's principal ones, which are found anew at each doping and temperature.", "While one sign of carrier conducts, the coefficient depends on how the relaxation time changes with energy, and not on its length. The second set of values has scattering in proportion to the density of states, which in doped crystals missed measurements by more, nearly always falling short, and sometimes had the wrong sign.", "The highest power factor is sought among the dopings of 10¹⁷ to 10²¹ per cm³ that give the coefficient the carriers' own sign, and leave the Fermi level within 0.5 eV of the gap.", "Doping only moves the Fermi level in the static crystal's bands, which is crude at 10²¹ per cm³. Phonon drag and polarons are left out, and whether the crystal can be so doped or so heated isn't calculated.", "The remaining notes are on the crystal's structure and ground state.", "With spin–orbit coupling a gap in r²SCAN is usually too narrow, so it needn't be nearer the real one than the gap without."], "caution": "Some of these results are doubtful; see the notes after them.", "structure": {"cell": {"a": 10.462, "b": 6.046, "c": 6.11, "beta": 125.29}, "sites": [["Ba", "4i", 0.2488, 0, 0.7442], ["Bi", "2a", 0, 0, 0], ["Ta", "2d", 0, 0.5, 0.5], ["O", "4i", 0.2712, 0, 0.2073], ["O", "8j", 0.0347, 0.2678, 0.3073]], "relaxed_in": "r²SCAN", "starting_structure": "a calculated one from the Materials Project"}, "values": {"net_doping_per_cm3": [1e+18, 1e+19, 1e+20, 1e+21], "seebeck_coefficient_microvolt_per_K": {"300 K": [479, 287, 125, 40], "600 K": [588, 391, 206, 79], "900 K": [653, 455, 264, 110]}, "seebeck_coefficient_with_scattering_by_density_of_states_microvolt_per_K": {"300 K": [400, 211, 73, 3], "600 K": [509, 313, 137, 19], "900 K": [571, 374, 186, 42]}, "seebeck_coefficient_by_axis_microvolt_per_K": {"best conducting": {"300 K": [476, 284, 123, 40], "600 K": [586, 389, 205, 79], "900 K": [652, 454, 263, 110]}, "second": {"300 K": [480, 287, 124, 41], "600 K": [587, 390, 205, 80], "900 K": [651, 454, 262, 112]}, "third": {"300 K": [483, 290, 127, 38], "600 K": [591, 395, 209, 77], "900 K": [656, 458, 267, 109]}}, "conductivity_over_relaxation_time_1e18_per_ohm_m_s": {"300 K": [0.067, 0.67, 6.3, 47], "600 K": [0.061, 0.61, 5.8, 45], "900 K": [0.054, 0.54, 5.2, 42]}, "conductivity_over_relaxation_time_by_axis_1e18_per_ohm_m_s": {"best conducting": {"300 K": [0.074, 0.73, 6.8, 50], "600 K": [0.065, 0.65, 6.2, 48], "900 K": [0.058, 0.57, 5.6, 45]}, "second": {"300 K": [0.066, 0.66, 6.2, 46], "600 K": [0.06, 0.59, 5.7, 44], "900 K": [0.053, 0.53, 5.1, 42]}, "third": {"300 K": [0.062, 0.62, 6.0, 45], "600 K": [0.058, 0.57, 5.6, 43], "900 K": [0.052, 0.52, 5.1, 41]}}, "fermi_level_below_the_valence_band_top_eV": {"300 K": [-0.07, -0.01, 0.08, 0.3], "600 K": [-0.21, -0.09, 0.05, 0.28], "900 K": [-0.38, -0.2, -0.01, 0.26]}, "conductivity_mass_in_electron_masses": {"300 K": [0.42, 0.42, 0.45, 0.6], "600 K": [0.46, 0.47, 0.48, 0.62], "900 K": [0.52, 0.52, 0.54, 0.67]}, "seebeck_mass_in_electron_masses": {"300 K": [0.9, 0.91, 1.0, 1.3], "600 K": [1.0, 1.0, 1.1, 1.4], "900 K": [1.1, 1.2, 1.2, 1.4]}, "highest_power_factor_over_relaxation_time_1e10_W_per_m_K2_s": {"300 K": 9.9, "600 K": 29, "900 K": 53}, "doping_at_that_power_factor_per_cm3": {"300 K": 1e+20, "600 K": 4e+20, "900 K": 7e+20}, "seebeck_coefficient_at_that_power_factor_microvolt_per_K": {"300 K": 118, "600 K": 122, "900 K": 134}, "gap_of_these_bands_eV": 2.91}, "ground_state": {"method": "r²SCAN", "program": "dft", "energy_above_hull_meV_per_atom": 10, "magnetic_order": "none"}, "notes_on_the_results": {"notes": ["The bands are r²SCAN's, corrected by a fit to HSE06's own levels at 55 k-points. Near the edges the fit misses a point that is left out of it by about 1 meV, on average.", "The bands have a gap of 2.91 eV, against a gap of 2.25 eV in r²SCAN with spin–orbit coupling.", "Within 0.3 eV of their top, the valence bands have maxima at the zone-boundary point k = (0.5, 0.5, 0) (2 valleys), at the zone-boundary point k = (0, 0, 0.5) (one valley, 0.02 eV lower) and at the zone-boundary point k = (1, 0, −0.5) (one valley, 0.06 eV lower). Here k is in the reciprocal axes of the conventional cell. Valleys with a barrier of under 15 meV between them count as one.", "The remaining notes are on the crystal's structure and ground state.", "Without spin–orbit coupling, a wide gap in r²SCAN of an oxide of Bi is typically within about 10% of the measured edge of absorption."], "on_the_method": {"known_error": "In our only tests with gaps over 1 eV in r²SCAN, on three oxides and TiCoSb, whose gaps reach 2.2 eV, it fell short of all 14 measured coefficients, typically by a third."}}, "run_times": {"this_property": ["r²SCAN+SOC single point with band energies, 6 runs (10 atoms, 4×4×4 k-mesh): from 8 s (bands at 10 k-points) to 25 s (bands at 149 k-points) on 16 vCPUs (AMD EPYC), summing to 1.7 min.", "Gaussian-process model of a hybrid's correction to the bands, 3 runs: 1 s each on 4 vCPUs (AMD EPYC), summing to 3 s.", "HSE06+SOC single point with band energies, 2 runs (10 atoms, 3×3×3 k-mesh, light settings): 80 s (bands at 20 k-points) and 95 s (bands at 25 k-points) on 16 vCPUs (AMD EPYC).", "BoltzTraP2, band interpolation and Boltzmann transport (10 atoms, 3 bands, 379 irreducible k-points): 5 s on 4 vCPUs (AMD EPYC).", "BoltzTraP2, band interpolation and search for valleys (10 atoms, 3 bands, 379 irreducible k-points): 3 s on 4 vCPUs (AMD EPYC).", "Together these used 74 vCPU-minutes."]}}